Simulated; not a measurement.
{"formula": "Rb2SnO2", "space_group": "P2_12_12_1", "property": "relaxed structure and formation energy", "method": {"name": "r²SCAN", "program": "dft", "known_error": "On oxides and halides in our tests, it missed measured formation enthalpies by 0.07 eV per atom and volumes by 1% on average. Its competing phases and elements may have used any of our builds. Put on one zero, their energies agreed within 0.13 meV per atom in nine of ten, but about one magnetic run in fifty ended in another state."}, "notes": ["The values with spin–orbit coupling rest on a further run, with no atom moved. All the others leave it out.", "The hull is built from a list of measured and predicted phases of these elements, in the same method. Most of those were relaxed by a learned potential and then loosely by DFT, which in a few left the potential's cell as it was.", "A label such as Rb1 counts that element's sites, in the structure's order.", "The formation energy is relative to bcc Rb, grey Sn and O₂ molecules.", "The gap in r²SCAN is typically 20 to 30% too narrow, by our tests."], "structure": {"cell": {"a": 5.776, "b": 7.503, "c": 11.277}, "sites": [["Rb", "4a", -0.0092, 0.107, 0.417], ["Rb", "4a", -0.0055, 0.6443, 0.7615], ["Sn", "4a", -0.0056, 0.6105, 0.4421], ["O", "4a", -0.0171, 0.4169, 0.564], ["O", "4a", 0.1527, 0.8028, 0.5475]], "relaxed_in": "r²SCAN", "before_relaxation": {"source": "a measured one from the Crystallography Open Database", "space_group": "P2_12_12_1", "cell": {"a": 5.761, "b": 7.493, "c": 11.167}, "sites": [["Rb", "4a", 0.0112, 0.1057, 0.4144], ["Rb", "4a", 0.0178, 0.6415, 0.7637], ["Sn", "4a", 0.0041, 0.6117, 0.4424], ["O", "4a", 0.0337, 0.4161, 0.564], ["O", "4a", 0.1638, 0.8038, 0.5525]]}}, "values": {"formation_energy_eV_per_atom": -1.517, "energy_above_hull_meV_per_atom": 0, "cohesive_energy_eV_per_atom": 3.6, "band_gap_eV": 2.54, "gap_is_direct": true, "least_direct_gap_eV": 2.54, "density_g_per_cm3": 4.37, "volume_Å3_per_atom": 24.44, "magnetic_order": "none", "formation_energy_with_spin_orbit_eV_per_atom": -1.514, "band_gap_with_spin_orbit_eV": 2.54, "least_direct_gap_with_spin_orbit_eV": 2.54, "dimensions_of_bonding": 3, "is_polar": false, "nearest_neighbours_Å": {"Sn–O": 2.0, "Rb–O": 2.81}, "neighbours": {"Rb1": "4 O (2 at 2.86, 1 at 2.87 and 1 at 2.95 Å) [RbO₄, all to one side, with angles of 66 to 169°; 1 more O at 3.66 Å]", "Rb2": "4 O (1 at 2.81, 2 at 2.84 and 1 at 3.45 Å) [RbO₄ square, uneven bonds, angles 66 to 106°; 1 more O at 4.02 Å]", "Sn": "3 O (1 at 2.00 and 2 at 2.08 Å) [SnO₃ trigonal pyramid]", "O1": "1 Sn at 2.00 Å and 5 Rb at 2.81 to 2.95 Å", "O2": "2 Sn at 2.08 Å (132° apart) and 3 Rb (1 at 2.84, 1 at 2.87 and 1 at 3.45 Å)"}, "shortest_distances_of_other_pairs_Å": {"Rb–Sn": 3.61, "Rb–Rb": 3.64, "Sn–Sn": 3.8}, "lowest_mixture_of_other_formulas": [{"formula": "Rb6Sn2O5", "space_group": "P-1", "share_of_atoms": 0.65, "formation_energy_eV_per_atom": -1.467, "structure_is_by_analogy": true}, {"formula": "Rb2Sn2O3", "space_group": "R-3m", "share_of_atoms": 0.35, "formation_energy_eV_per_atom": -1.57, "structure_is_from": "the Materials Project"}], "energy_above_that_mixture_meV_per_atom": -14}, "measured": ["Measured at an unlisted temperature: a = 5.761 Å, b = 7.493 Å and c = 11.167 Å (Zeitschrift für Naturforschung B 37, 688, 1982; COD 7222449). The relaxed volume is 1.4% larger. In the measured cell, the relaxed fractional coordinates put every atom within 0.30 Å of its measured place.", "Measured: volume 24.10 Å³/atom (diffraction)."], "notes_on_the_results": {"notes": ["DFT reaches this structure both by itself and after a learned potential has taken the relaxation's first steps. No distortion of lower symmetry was looked for, except any that an order of spins or orbitals brings, so the crystal may be unstable against one.", "Through its 3 O, Sn shares corners with 2 Sn (Sn–O–Sn 132°). That count leaves out Rb.", "Another structure of this formula, one built by analogy with a form of Rb₂PbO₂, in space group P-1, lies 1 meV per atom above the crystal, which counts as a tie, and has nearly the same volume.", "No moments survive from a start with parallel spins.", "The band gap is direct, at Γ."]}, "run_times": {"relaxation_and_ground_state": ["r²SCAN single point, 4 runs (20 atoms): from 23 s (18 k-points) to 46 s (80 k-points) on 4 vCPUs (AMD EPYC), summing to 2.4 min.", "r²SCAN relaxation, 2 runs (20 atoms): 44 s (16 k-points, 6 steps) and 56 s (18 k-points, 7 steps) on 4 vCPUs (AMD EPYC).", "r²SCAN single point with band energies (20 atoms, 16 k-points, bands at 58 k-points): 23 s on 16 vCPUs (AMD EPYC).", "r²SCAN single point with band energies (20 atoms, 16 k-points, bands at 4 k-points): 27 s on 4 vCPUs (AMD EPYC).", "r²SCAN+SOC single point with band energies (20 atoms, 18 k-points, bands at 10 k-points): 33 s on 16 vCPUs (AMD EPYC).", "Together these used 33 vCPU-minutes."]}}